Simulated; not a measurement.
{"formula": "La16Ni8O33", "space_group": "I-4", "property": "magnetic ground state among collinear orders", "method": {"name": "r²SCAN+U (U = 2.4 eV on Ni)", "program": "dft", "known_error": "On oxides and halides with a U in our tests, it told rightly whether a magnet has a net moment or is an antiferromagnet in 158 of 184, missed measured ordered moments by 0.3 μB on average, and gave an order to 10 of 11 that really have none. Its competing phases and elements may have used any of our builds. Put on one zero, their energies agreed within 0.13 meV per atom in nine of ten, but about one magnetic run in fifty ended in another state."}, "notes": ["The moments are spins alone, and a site's is that within a sphere whose radius is about 0.4 of its atom's shortest bond.", "A label such as Ni1 counts that element's sites, in the structure's order.", "The polarisation is averaged over about 0.1 eV."], "caution": "Some of these results are doubtful; see the notes after them.", "structure": {"cell": {"a": 7.789, "c": 25.208}, "sites": [["La", "8g", 0.0022, 0.2552, 0.4446], ["La", "8g", 0.0096, 0.2442, 0.3057], ["La", "8g", 0.0066, 0.2509, 0.8067], ["La", "8g", 0.0139, 0.7554, 0.947], ["Ni", "8g", 0.0007, 0.747, 0.1255], ["Ni", "8g", 0.0018, 0.2507, 0.6236], ["O", "2a", 0, 0, 0], ["O", "4e", 0, 0, 0.1206], ["O", "4e", 0, 0, 0.3719], ["O", "4f", 0, 0.5, 0.1373], ["O", "4f", 0, 0.5, 0.6261], ["O", "8g", 0.0201, 0.3071, 0.0412], ["O", "8g", 0.0345, 0.2452, 0.538], ["O", "8g", 0.0306, 0.7467, 0.7135], ["O", "8g", 0.0313, 0.7651, 0.214], ["O", "8g", 0.2453, 0.2516, 0.8818], ["O", "8g", 0.2496, 0.25, 0.1328]], "relaxed_in": "r²SCAN+U (U = 2.4 eV on Ni)", "starting_structure": "a calculated one from the Materials Project"}, "values": {"magnetic_order": "ferromagnetic", "kind_of_order_is_decided_in_this_method": false, "net_moment_μB_per_formula_unit": 14.0, "magnetisation_T": 0.21, "site_moments_μB": {"Ni1": 1.55, "Ni2": 1.53, "O6": 0.06, "O7": 0.06, "O8": 0.05, "O9": 0.05}, "spin_polarisation_at_fermi_level_percent": 100, "whole_band_gap_of_the_insulating_spin_eV": 3.26, "list_of_orders": [{"order": "spins opposed in none of the Ni1–Ni1 pairs at 3.85 Å, none of the Ni2–Ni2 pairs at 3.88 Å, none of the Ni1–Ni2 pairs at 3.89 Å, all of the Ni2–Ni2 pairs at 6.81 Å and all of the Ni1–Ni1 pairs at 6.84 Å", "energy_meV_per_magnetic_atom": -0.1}, {"order": "spins opposed in none of the Ni1–Ni1 pairs at 3.85 Å, none of the Ni2–Ni2 pairs at 3.88 Å, none of the Ni1–Ni2 pairs at 3.89 Å, all of the Ni2–Ni2 pairs at 6.81 Å and none of the Ni1–Ni1 pairs at 6.84 Å", "energy_meV_per_magnetic_atom": 0.0}, {"order": "spins opposed in none of the Ni1–Ni1 pairs at 3.85 Å, none of the Ni2–Ni2 pairs at 3.88 Å, none of the Ni1–Ni2 pairs at 3.89 Å, none of the Ni2–Ni2 pairs at 6.81 Å and all of the Ni1–Ni1 pairs at 6.84 Å", "energy_meV_per_magnetic_atom": 0.0}, {"order": "parallel spins", "energy_meV_per_magnetic_atom": 0}, {"order": "spins opposed in all of the Ni1–Ni1 pairs at 3.85 Å, all of the Ni2–Ni2 pairs at 3.88 Å, all of the Ni1–Ni2 pairs at 3.89 Å, half of the Ni2–Ni2 pairs at 6.81 Å and half of the Ni1–Ni1 pairs at 6.84 Å", "energy_meV_per_magnetic_atom": 122}]}, "ground_state": {"method": "r²SCAN+U", "program": "dft", "energy_above_hull_meV_per_atom": 15}, "notes_on_the_results": {"notes": ["By their coarse meshes of k-points, the list's energies can be several meV off.", "In r²SCAN the crystal comes out ferrimagnetic instead.", "The magnetic order is undecided, since the lowest states are too close to rank with confidence. One of them has opposed spins and no net moment, and the values are for another. The pairs that O bridges at over 140° are Ni–O–Ni at 3.85 to 3.94 Å (162 to 176°).", "No state is clearly lower than this one, of those found from 48 collinear starts. The list's distances and energies, per Ni, are from rougher runs with fewer k-points, on the structure relaxed from parallel spins. With the full k-points, and relaxed only where that promised a gain, the best other state lies 0.1 meV per Ni lower. That is so slight that parallel spins are shown by convention. The list leaves out further states, from +7.4 up.", "The electrons with a U may settle in several states, and this is the lowest that a search found in this cell.", "The ground state's Fermi level lies about 1.2 eV below a gap of about 1.0 eV, with 2 holes between them for every 57 atoms. It is a half-metal, with its gap in the minority spin.", "The crystal comes out as a metal with its U, which suits insulators: a U favours moments, and an order of charges or orbitals that would open a gap can be missed."]}}